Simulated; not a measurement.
{"material": "amorphous SiO₂/largely crystalline HfO₂ with an oxide layer of 50% Rb and 50% Sr, at 10.9×10¹⁴ cations/cm²", "family": "thinner and thicker dipole layers between amorphous silica and largely crystalline hafnia", "design": {"dopant": "Rb", "codopant": "Sr", "share": 50, "cations": 12}, "added_cations_1e14_per_cm2": {"Rb": 5.44, "Sr": 5.44}, "method": "Learned potentials made this structure. NEP89 quenched the two films, and PET-MAD relaxed them, and then, with every mass set to 25 u, melted the middle of the stack at 5000 K, held it at 3200 K for 4.5 ps, cooled it to 1400 K in 9 ps and then to 100 K, and relaxed it. r²SCAN at 500 eV (PAW, Γ point, dipole correction) then relaxed it for up to 12 steps, towards 0.12 eV/Å. Atoms tagged 0 stayed where the potentials put them, and those tagged 2 moved as one body. The undoped stacks' and crystalline oxides' values were calculated beforehand in the DFT code, with the same PAW files. A threshold shift is the vacuum step of a blank, which is the same stack with a layer of HfO₂, less this stack's. The blank's layer has as many cations as this one. What HSE06 adds to the blank is taken from a blank with eight. No cell was tested for whether bonds still join the silica to the hafnia.", "check_against_measurements": "At this dose the method failed its check. With La, Al and Y, mean shifts from the blank were 0.37 V off, where predicting no shift gives 0.29, though the three came out in the measured order. From the stack with no layer, which wasn't the check's zero, they were 0.20 V off. The measured values were interpolated or scaled from other doses, and the other elements and quantities are unchecked at this one. No measured shift was compared for Rb. Measured with Sr alone, in other stacks: the most negative of five caps of unknown dose (Kirsch et al., Applied Physics Letters, 2008), whose shifts were 0.25 to 0.6 V in size (Sivasubramani et al., VLSI Symposium 2007).", "limits": "There is no silicon channel, gate metal or fixed charge, and the layer was put at the interface by hand. The potentials have no explicit long-range electrostatics. PET-MAD's energies favour large dipoles more than r²SCAN's do, so it probably exaggerates differences between layers. The slab's free faces can set its gap. The melt's height is fixed by an assumed volume for each oxide, which the added thickness mostly repeats.", "note": "This is one small glass. Its step scatters from glass to glass by 0.6 to 1.2 V, depending on the layer, so only the mean of many is a prediction. A state's shares are as the DFT code divides it among the atoms, and another division would give other shares.", "zero_of_the_shifts": "The blank only adds HfO₂ to HfO₂, which should shift nothing, yet its vacuum step lies 0.41 ± 0.05 V from that of the stack with no layer, for an unknown cause. So the zero of these shifts is unsure by about that much, and those from the blank were mostly more negative than the measured ones.", "threshold_shift_of_all_cells_V": {"mean": -2.36, "standard_error": 0.113, "cells": 120, "mean_from_the_stack_with_no_layer": -1.944}, "r2SCAN": {"vacuum_step_hafnia_less_silica_eV": 0.486, "slab_gap_eV": 2.883, "highest_filled_state_shares": {"Si": 0.0, "O": 0.93, "Hf": 0.04, "Sr": 0.01, "Rb": 0.01}, "lowest_empty_state_shares": {"Si": 0.04, "O": 0.47, "Hf": 0.01, "Sr": 0.24, "Rb": 0.25}, "threshold_shift_V": -2.069, "largest_force_left_eV_per_angstrom": 0.116, "dopants": {"Rb": {"effective_coordination_number": 4.51, "oxygen_bond_angstrom": 2.854, "share_of_its_oxygens_on_Si": 0.5, "share_of_its_oxygens_on_Hf": 0.5}, "Sr": {"effective_coordination_number": 4.99, "oxygen_bond_angstrom": 2.473, "share_of_its_oxygens_on_Si": 0.46, "share_of_its_oxygens_on_Hf": 0.54}}, "Si_O_Si_bridges": 44, "oxygens_on_one_Si": 9, "O_O_bonds": 0}, "structure_from_the_learned_potentials": {"cell_angstrom": [10.5, 10.5, 31.0], "elements": "Si Si O O O O O Si O O Si O O O Si O O O Si O O Si Si O O O O Si O O O O Si O Si O Si O Si O O O O O Si O Si Si Si O O Si Si O O O O O O Si O O O O O Si O Si Si O Si O O O O Hf O Hf Hf Hf O O O O O O Hf Hf Hf O O O Hf Hf Hf O O O O O Hf O O O O Hf Hf O O Hf O Hf O O O Hf Hf O O O Hf Hf O O Hf O Hf Hf O Hf O Hf O O O O O O O O O O O O O Sr O O O Rb O Sr Rb Rb O Rb Sr Sr Sr O O Rb Sr Rb O", "tags": "000111010100000011001001000110110001111011011111100000000101101100010110222122122112112112122112112122221111222212121212121111222122111111112222111111111111111111111", "positions_angstrom": [[7.484, 8.54, 6.393], [7.099, 0.85, 6.382], [1.597, 6.34, 6.051], [6.572, 1.681, 11.883], [3.791, 2.135, 14.689], [8.505, 10.281, 11.787], [4.735, 9.194, 9.06], [1.379, 7.853, 11.276], [6.748, 2.186, 5.516], [6.052, 9.6, 12.403], [2.865, 2.581, 6.518], [6.34, 3.605, 7.626], [8.898, 7.745, 6.44], [1.711, 3.65, 6.082], [1.023, 4.974, 6.693], [5.766, 0.5, 7.282], [4.49, 6.301, 11.989], [1.706, 1.931, 13.079], [5.43, 6.338, 6.157], [4.28, 2.982, 5.878], [5.138, 2.371, 9.863], [6.027, 9.98, 8.532], [9.657, 0.68, 8.212], [8.008, 2.896, 10.438], [5.428, 6.012, 7.772], [2.886, 7.628, 8.008], [1.308, 4.886, 8.295], [6.35, 3.081, 10.777], [1.252, 6.342, 10.628], [9.919, 5.189, 6.501], [6.721, 0.01, 9.886], [1.516, 3.523, 15.065], [6.574, 5.019, 8.409], [10.076, 2.051, 9.006], [5.82, 3.424, 6.085], [2.522, 1.894, 10.534], [6.875, 0.126, 11.516], [3.163, 4.199, 13.04], [4.167, 4.772, 11.835], [6.456, 7.503, 5.727], [0.564, 0.327, 11.376], [0.03, 2.85, 11.416], [7.07, 8.876, 7.942], [1.817, 7.912, 12.776], [8.039, 2.864, 16.422], [6.426, 4.674, 9.954], [2.634, 2.996, 14.03], [1.279, 1.756, 11.524], [9.817, 9.908, 10.911], [3.097, 2.569, 8.118], [2.08, 8.963, 5.922], [1.762, 10.338, 6.752], [2.645, 7.499, 6.403], [8.332, 1.097, 7.402], [2.472, 10.2, 8.196], [7.482, 9.965, 5.582], [10.321, 6.966, 8.452], [2.468, 8.701, 10.372], [4.007, 6.961, 5.714], [0.469, 5.752, 9.363], [10.308, 8.391, 11.147], [2.395, 1.121, 5.998], [9.489, 10.048, 9.338], [3.501, 4.274, 10.393], [0.201, 0.15, 7.082], [9.241, 6.435, 7.33], [7.943, 5.784, 8.022], [9.549, 3.137, 10.101], [3.154, 8.936, 8.93], [9.794, 4.716, 9.834], [3.58, 2.81, 9.66], [5.884, 4.93, 5.429], [5.582, 4.19, 23.554], [5.584, 7.69, 23.548], [8.11, 0.697, 23.748], [2.671, 7.746, 17.062], [8.107, 7.695, 23.745], [4.326, 0.69, 25.132], [5.406, 0.757, 21.426], [9.575, 4.192, 25.143], [2.856, 7.687, 23.738], [3.792, 7.519, 20.463], [9.546, 5.847, 21.378], [0.335, 0.703, 23.55], [6.822, 9.497, 21.884], [1.294, 7.641, 19.79], [4.327, 4.188, 25.137], [7.743, 9.543, 19.761], [2.84, 9.398, 20.338], [5.615, 2.442, 25.511], [8.238, 9.29, 17.897], [0.331, 4.19, 23.56], [9.576, 7.693, 25.132], [0.126, 7.488, 21.471], [0.061, 4.137, 21.308], [3.176, 2.436, 25.566], [9.312, 8.551, 20.524], [9.26, 0.572, 20.009], [0.367, 9.445, 25.494], [3.979, 0.575, 19.917], [1.744, 9.441, 24.027], [0.333, 7.689, 23.55], [2.86, 0.693, 23.741], [3.177, 9.438, 25.552], [2.92, 9.257, 18.277], [0.151, 0.827, 21.448], [5.68, 4.114, 21.365], [0.881, 8.136, 16.475], [8.426, 5.948, 25.565], [9.579, 0.694, 25.135], [5.586, 0.7, 23.552], [1.74, 2.44, 24.04], [1.323, 9.447, 21.859], [5.615, 9.441, 25.499], [4.272, 9.522, 21.793], [6.992, 5.943, 24.037], [2.787, 2.269, 20.072], [8.107, 4.194, 23.757], [1.611, 4.125, 19.938], [3.177, 5.943, 25.563], [5.548, 7.84, 21.424], [6.994, 9.445, 24.035], [3.041, 2.673, 18.156], [1.444, 0.65, 19.86], [8.156, 2.405, 19.892], [9.439, 2.475, 21.656], [4.324, 7.688, 25.127], [1.739, 5.938, 24.039], [8.428, 9.444, 25.563], [2.607, 5.943, 20.019], [0.366, 5.945, 25.511], [6.991, 2.444, 24.042], [3.864, 8.051, 15.577], [6.646, 0.786, 19.822], [6.411, 5.983, 21.869], [2.726, 5.886, 17.915], [1.623, 5.92, 21.876], [1.494, 2.372, 21.848], [4.252, 4.853, 20.161], [4.288, 2.535, 21.441], [8.428, 2.443, 25.571], [5.615, 5.942, 25.504], [0.367, 2.44, 25.514], [2.856, 4.189, 23.754], [6.377, 8.075, 19.664], [0.84, 3.931, 17.613], [6.814, 2.41, 21.897], [6.581, 3.589, 16.254], [8.105, 1.764, 15.14], [0.822, 6.232, 14.477], [8.183, 2.107, 17.838], [9.923, 2.818, 14.033], [2.269, 0.677, 16.326], [8.161, 6.09, 18.909], [5.563, 3.861, 12.062], [6.967, 7.309, 10.774], [0.059, 9.408, 18.411], [5.983, 2.555, 14.123], [4.867, 4.209, 17.867], [6.671, 3.817, 19.649], [9.607, 3.787, 19.497], [5.398, 0.135, 17.532], [4.116, 8.291, 13.215], [8.261, 9.441, 15.184], [9.316, 3.86, 16.109]]}, "structure_after_r2SCAN": {"cell_angstrom": [10.5, 10.5, 31.0], "elements": "Si Si O O O O O Si O O Si O O O Si O O O Si O O Si Si O O O O Si O O O O Si O Si O Si O Si O O O O O Si O Si Si Si O O Si Si O O O O O O Si O O O O O Si O Si Si O Si O O O O Hf O Hf Hf Hf O O O O O O Hf Hf Hf O O O Hf Hf Hf O O O O O Hf O O O O Hf Hf O O Hf O Hf O O O Hf Hf O O O Hf Hf O O Hf O Hf Hf O Hf O Hf O O O O O O O O O O O O O Sr O O O Rb O Sr Rb Rb O Rb Sr Sr Sr O O Rb Sr Rb O", "tags": "000111010100000011001001000110110001111011011111100000000101101100010110222122122112112112122112112122221111222212121212121111222122111111112222111111111111111111111", "positions_angstrom": [[7.484, 8.54, 6.393], [7.099, 0.85, 6.382], [1.597, 6.34, 6.051], [6.558, 1.668, 11.855], [3.84, 2.124, 14.64], [8.528, 10.313, 11.747], [4.735, 9.194, 9.06], [1.396, 7.836, 11.291], [6.748, 2.186, 5.516], [6.076, 9.564, 12.337], [2.865, 2.581, 6.518], [6.34, 3.605, 7.626], [8.898, 7.745, 6.44], [1.711, 3.65, 6.082], [1.023, 4.974, 6.693], [5.766, 0.5, 7.282], [4.506, 6.304, 11.943], [1.748, 1.923, 13.058], [5.43, 6.338, 6.157], [4.28, 2.982, 5.878], [5.151, 2.363, 9.84], [6.027, 9.98, 8.532], [9.657, 0.68, 8.212], [8.021, 2.901, 10.454], [5.428, 6.012, 7.772], [2.886, 7.628, 8.008], [1.308, 4.886, 8.295], [6.358, 3.064, 10.778], [1.261, 6.338, 10.619], [9.919, 5.189, 6.501], [6.745, 0.023, 9.857], [1.57, 3.544, 15.028], [6.574, 5.019, 8.409], [10.076, 2.051, 9.006], [5.82, 3.424, 6.085], [2.543, 1.886, 10.514], [6.895, 0.122, 11.494], [3.188, 4.187, 12.996], [4.188, 4.772, 11.817], [6.456, 7.503, 5.727], [0.599, 0.32, 11.349], [0.064, 2.845, 11.396], [7.07, 8.876, 7.942], [1.832, 7.857, 12.787], [8.127, 2.886, 16.393], [6.444, 4.666, 9.944], [2.678, 2.992, 14.007], [1.308, 1.751, 11.518], [9.844, 9.906, 10.902], [3.097, 2.569, 8.118], [2.08, 8.963, 5.922], [1.762, 10.338, 6.752], [2.645, 7.499, 6.403], [8.332, 1.097, 7.402], [2.472, 10.2, 8.196], [7.482, 9.965, 5.582], [10.321, 6.966, 8.452], [2.467, 8.689, 10.365], [4.007, 6.961, 5.714], [0.469, 5.751, 9.369], [10.33, 8.391, 11.151], [2.395, 1.121, 5.998], [9.515, 10.032, 9.321], [3.528, 4.282, 10.362], [0.201, 0.15, 7.082], [9.241, 6.435, 7.33], [7.943, 5.784, 8.022], [9.559, 3.132, 10.113], [3.154, 8.936, 8.93], [9.8, 4.714, 9.841], [3.596, 2.812, 9.658], [5.884, 4.93, 5.429], [5.671, 4.189, 23.483], [5.673, 7.69, 23.476], [8.199, 0.696, 23.677], [2.751, 7.74, 17.004], [8.196, 7.694, 23.674], [4.414, 0.689, 25.06], [5.506, 0.756, 21.352], [9.664, 4.192, 25.072], [2.944, 7.686, 23.667], [3.866, 7.514, 20.424], [9.636, 5.841, 21.323], [0.424, 0.702, 23.479], [6.915, 9.496, 21.8], [1.365, 7.614, 19.711], [4.416, 4.187, 25.066], [7.827, 9.535, 19.709], [2.94, 9.395, 20.29], [5.704, 2.441, 25.44], [8.344, 9.275, 17.842], [0.42, 4.19, 23.489], [9.665, 7.693, 25.061], [0.213, 7.476, 21.412], [0.158, 4.141, 21.26], [3.265, 2.435, 25.495], [9.389, 8.509, 20.442], [9.343, 0.554, 19.976], [0.456, 9.444, 25.423], [4.067, 0.566, 19.85], [1.833, 9.44, 23.956], [0.422, 7.688, 23.478], [2.948, 0.692, 23.67], [3.266, 9.437, 25.481], [3.009, 9.236, 18.213], [0.253, 0.836, 21.389], [5.774, 4.121, 21.293], [0.982, 8.205, 16.374], [8.515, 5.948, 25.494], [9.668, 0.693, 25.064], [5.675, 0.7, 23.481], [1.829, 2.44, 23.969], [1.408, 9.448, 21.773], [5.704, 9.44, 25.428], [4.36, 9.527, 21.737], [7.081, 5.942, 23.965], [2.878, 2.267, 20.015], [8.196, 4.193, 23.686], [1.709, 4.12, 19.88], [3.266, 5.942, 25.492], [5.631, 7.84, 21.36], [7.083, 9.444, 23.964], [3.112, 2.674, 18.088], [1.527, 0.662, 19.774], [8.249, 2.398, 19.862], [9.537, 2.478, 21.602], [4.413, 7.687, 25.055], [1.828, 5.937, 23.968], [8.517, 9.443, 25.492], [2.688, 5.941, 19.958], [0.455, 5.944, 25.44], [7.08, 2.443, 23.971], [4.0, 8.057, 15.572], [6.735, 0.784, 19.731], [6.506, 5.99, 21.778], [2.778, 5.879, 17.84], [1.709, 5.918, 21.801], [1.596, 2.368, 21.775], [4.341, 4.864, 20.101], [4.393, 2.535, 21.353], [8.517, 2.442, 25.499], [5.704, 5.941, 25.432], [0.456, 2.439, 25.443], [2.945, 4.188, 23.683], [6.408, 8.114, 19.574], [0.903, 3.938, 17.593], [6.916, 2.408, 21.808], [6.658, 3.588, 16.222], [8.192, 1.79, 15.099], [0.671, 6.252, 14.539], [8.33, 2.106, 17.779], [9.98, 2.841, 14.023], [2.32, 0.717, 16.39], [8.222, 6.098, 18.912], [5.589, 3.866, 12.046], [6.856, 7.313, 10.776], [0.154, 9.383, 18.397], [6.043, 2.553, 14.145], [4.941, 4.217, 17.822], [6.757, 3.811, 19.574], [9.696, 3.792, 19.45], [5.496, 0.026, 17.466], [4.132, 8.283, 13.249], [8.56, 9.487, 15.246], [9.36, 3.929, 16.035]]}, "run_times": ["melt and quench of 2 cells with the learned potential PET-MAD, 64 runs (165 atoms): 2,137 to 5,387 s each on 4 vCPUs (AMD EPYC, Intel Xeon).", "r²SCAN relaxation, 121 runs (165 atoms): 129 to 1,321 s each on 16 vCPUs (AMD EPYC, Intel Xeon).", "HSE06 single point, 4 runs (165 atoms): 450 to 978 s each on 16 vCPUs (AMD EPYC, Intel Xeon)."]}